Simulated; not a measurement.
{"formula": "Ni3Fe(PO4)4", "space_group": "Pm", "property": "plasma frequency and Fermi velocity", "method": {"name": "r²SCAN+U (U = 2.4 eV on Ni and 2.5 eV on Fe)", "program": "The DFT code and BoltzTraP2 26.3.1", "known_error": "In our tests on 28 metals, its plasma frequencies missed the measured ones by 13% in the median and were mostly too high, most of all in the magnets Fe and FeSn, at 1.7 and 2.6 times the measured."}, "notes": ["BoltzTraP2 interpolated the bands from 594 irreducible k-points. The sums over the Fermi surface are at 300 K, without spin–orbit coupling. The plasma frequency is Drude's, unscreened. All electrons are taken to have one mean free path λ, which isn't calculated. Correlations that make electrons heavier are left out.", "These figures depend on the U, and this method can leave a real Mott insulator metallic.", "These are the figures of the magnetic order that is given, and can change much with that order.", "The remaining notes are on the crystal's structure and ground state.", "r²SCAN+U can choose the wrong magnetic order, or give one to a crystal that really has none."], "caution": "The crystal's structure or ground state is in some doubt; see the notes after the results.", "structure": {"cell": {"a": 4.713, "b": 5.69, "c": 9.635, "beta": 90.23}, "sites": [["Ni", "1a", 0, 0, 0], ["Ni", "1a", 0.3647, 0, 0.5021], ["Ni", "1b", 0.5002, 0.5, 0.9514], ["Fe", "1b", 0.8721, 0.5, 0.4532], ["P", "1a", 0.5431, 0, 0.8188], ["P", "1a", 0.8235, 0, 0.3171], ["P", "1b", 0.0476, 0.5, 0.1311], ["P", "1b", 0.32, 0.5, 0.6406], ["O", "1a", 0.1439, 0, 0.3383], ["O", "1a", 0.2224, 0, 0.8379], ["O", "1a", 0.5988, 0, 0.6632], ["O", "1a", 0.767, 0, 0.1613], ["O", "1b", 0.1021, 0.5, 0.2866], ["O", "1b", 0.2564, 0.5, 0.7949], ["O", "1b", 0.635, 0.5, 0.6147], ["O", "1b", 0.7267, 0.5, 0.1121], ["O", "2c", 0.165, 0.2921, 0.5647], ["O", "2c", 0.2012, 0.2897, 0.0592], ["O", "2c", 0.6735, 0.2102, 0.3903], ["O", "2c", 0.6983, 0.2095, 0.8915]], "relaxed_in": "r²SCAN+U (U = 2.4 eV on Ni and 2.5 eV on Fe)", "starting_structure": "a calculated one from the Alexandria database"}, "values": {"plasma_frequency_eV": 0.63, "rms_fermi_velocity_1e5_m_per_s": 1.21, "resistivity_times_mean_free_path_1e-16_ohm_m2": 176, "lowest_plasma_frequency_eV": 0.34, "highest_plasma_frequency_eV": 0.88, "resistivity_times_mean_free_path_along_best_axis_1e-16_ohm_m2": 103, "resistivity_times_mean_free_path_along_worst_axis_1e-16_ohm_m2": 508, "spin_polarisation_of_current_percent": 100}, "ground_state": {"method": "r²SCAN+U", "program": "dft", "energy_above_hull_meV_per_atom": 117, "magnetic_order": "ferromagnetic"}, "notes_on_the_results": {"notes": ["The plasma frequency is 0.88 eV along b, 0.56 at 6° from a and 0.34 at 6° from the normal to the ab plane, with a root mean square of 0.63.", "The resistivity times λ is 103 × 10⁻¹⁶ Ω m² along b, 185 at 3° from a and 508 at 3° from the normal to the ab plane, with a harmonic mean of 176.", "The mean plasma frequency is 0.63 eV for the majority spin and 0.01 eV for the minority spin, which add in squares. In these sums the two spins have 0.11 and 0.00 states per eV and atom. With one relaxation time, the current's spin polarisation is 100%, in favour of the majority spin.", "The remaining notes are on the crystal's structure and ground state.", "The ground state's Fermi level lies about 0.7 eV below a gap of about 1.7 eV, with 3 holes between them for every 24 atoms.", "The crystal comes out as a metal with its U, which suits insulators: a U favours moments, and an order of charges or orbitals that would open a gap can be missed."]}, "run_times": {"this_property": ["r²SCAN+U single point with band energies, 6 runs (24 atoms, 392 k-points, spin-polarised): from 86 s (bands at 84 k-points) to 3.0 min (bands at 320 k-points) on 16 vCPUs (AMD EPYC), summing to 13 min.", "BoltzTraP2, band interpolation and Boltzmann transport, 3 runs (24 atoms): from 3 s (10 bands, 84 irreducible k-points) to 4 s (12 bands, 594 irreducible k-points) on 4 vCPUs (AMD EPYC), summing to 11 s.", "Together these used 3.4 vCPU-hours."]}}